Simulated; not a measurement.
{"formula": "Rb3Na(TeO3)2", "space_group": "P-3m1", "property": "band gap", "method": {"name": "HSE06, without phonons or spin–orbit coupling, but for the values that name the coupling", "program": "dft", "known_error": "In our tests on crystals other than halides to which it gave 4 to 6 eV, HSE06 missed 14 measured band gaps by 0.4 eV on average, nearly always too narrow, and 28 edges of absorption by as much, either way."}, "notes": ["HSE06's band edges were sought on its k-mesh, at points where the ground state's bands lie at or near their edges, and where its own levels pointed to a narrower gap. So a place that symmetry doesn't fix is usually taken from those bands, and is only rough.", "The change that spin–orbit coupling makes to the gap is from HSE06 made self-consistent with it.", "Coordinates of k are in the reciprocal axes of the conventional cell."], "values": {"band_gap_eV": 4.53, "gap_type": "indirect", "valence_top_at": "Γ", "conduction_bottom_at": "K", "least_direct_gap_eV": 4.71, "least_direct_gap_at": "near k = (0.31, 0.31, 0)", "band_gap_with_spin_orbit_eV": 4.53, "least_direct_gap_with_spin_orbit_eV": 4.71}, "structure": {"cell": {"a": 6.237, "c": 7.412}, "sites": [["Rb", "1a", 0, 0, 0], ["Rb", "2d", "1/3", "2/3", 0.3591], ["Na", "1b", 0, 0, 0.5], ["Te", "2d", "1/3", "2/3", 0.8223], ["O", "6i", 0.1801, 0.8199, 0.7091]], "relaxed_in": "r²SCAN", "starting_structure": "a calculated one from the Alexandria database"}, "ground_state": {"method": "r²SCAN", "program": "dft", "energy_above_hull_meV_per_atom": 18, "band_gap_eV": 3.72, "band_gap_with_spin_orbit_eV": 3.72, "magnetic_order": "none"}, "run_times": {"this_property": ["HSE06 single point with band energies, 2 runs (12 atoms, 18 k-points): 15 s (bands at 4 k-points) and 19 s (bands at 2 k-points) on 16 vCPUs (Intel Xeon).", "HSE06+SOC single point with band energies (12 atoms, 18 k-points, bands at 2 k-points): 2.4 min on 16 vCPUs (Intel Xeon).", "Together these used 48 vCPU-minutes."]}}